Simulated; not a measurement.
{"formula": "RbK3(O2)3", "space_group": "R-3c", "property": "relaxed structure and formation energy", "method": {"name": "r²SCAN", "program": "dft", "known_error": "On oxides and halides in our tests, it missed measured formation enthalpies by 0.07 eV per atom and volumes by 1% on average. Its competing phases and elements may have used any of our builds. Put on one zero, their energies agreed within 0.13 meV per atom in nine of ten, but about one magnetic run in fifty ended in another state."}, "notes": ["DFT took every step of the relaxation. No distortion of lower symmetry was looked for, except any that an order of spins or orbitals brings, so the crystal may be unstable against one.", "The hull is built from a list of measured and predicted phases of these elements, in the same method. Most of those were relaxed by a learned potential and then loosely by DFT, which in a few left the potential's cell as it was.", "The states at the Fermi level are averaged over about 0.1 eV.", "The formation energy is relative to bcc Rb, bcc K and O₂ molecules.", "Our list of phases has no other structure of this formula, so none was compared.", "r²SCAN can give a metal moments that are too large, or that the real one lacks, and can choose the wrong order."], "caution": "Some of these results are doubtful; see the notes after them.", "structure": {"cell": {"a": 13.235, "c": 7.859}, "sites": [["Rb", "6b", 0, 0, 0], ["K", "18e", 0.4802, 0, 0.25], ["O", "36f", 0.032, 0.2048, 0.3243]], "relaxed_in": "r²SCAN", "before_relaxation": {"source": "a calculated one from the Alexandria database", "space_group": "R-3c", "cell": {"a": 13.604, "c": 7.909}, "sites": [["Rb", "6b", 0, 0, 0], ["K", "18e", 0.4835, 0, 0.25], ["O", "36f", 0.0316, 0.204, 0.3251]]}}, "values": {"formation_energy_eV_per_atom": -0.998, "energy_above_hull_meV_per_atom": 41, "cohesive_energy_eV_per_atom": 3.03, "band_gap_eV": 0.0, "states_at_fermi_level_per_eV_per_atom": 0.91, "unenhanced_sommerfeld_coefficient_mJ_per_K2_per_mol_of_atoms": 2.14, "density_g_per_cm3": 2.5, "volume_Å3_per_atom": 19.87, "magnetic_order": "ferromagnetic", "kind_of_order_is_decided_in_this_method": false, "net_moment_μB_per_formula_unit": 2.0, "dimensions_of_bonding": 3, "is_polar": false, "nearest_neighbours_Å": {"O–O": 1.38, "K–O": 2.6, "Rb–O": 2.88}, "neighbours": {"Rb": "6 O at 2.88 Å [RbO₆ octahedron, angles 81 to 99°; 6 more O at 3.59 Å]", "K": "6 O (2 at 2.60, 2 at 2.68 and 2 at 2.69 Å)", "O": "1 O at 1.38 Å, 3 K (1 at 2.60, 1 at 2.68 and 1 at 2.69 Å) and 1 Rb at 2.88 Å"}, "shortest_distances_of_other_pairs_Å": {"Rb–K": 3.89, "Rb–Rb": 3.93, "K–K": 3.96}, "lowest_mixture_of_other_formulas": [{"formula": "K4(O2)3", "space_group": "R3c", "share_of_atoms": 0.5, "formation_energy_eV_per_atom": -1.043, "structure_is_by_analogy": true}, {"formula": "RbO2", "space_group": "Immm", "share_of_atoms": 0.3, "formation_energy_eV_per_atom": -0.936, "structure_is_by_analogy": true}, {"formula": "K2O2", "space_group": "Cmce", "share_of_atoms": 0.2, "formation_energy_eV_per_atom": -1.18, "structure_is_from": "the Materials Project"}], "energy_above_that_mixture_meV_per_atom": 41, "lower_form_from_a_second_start": {"space_group": "C2/c", "cell": {"a": 10.37, "b": 11.173, "c": 7.863, "beta": 122.69}, "sites": [["Rb", "4a", 0, 0, 0], ["K", "4e", 0, 0.4576, 0.25], ["K", "8f", 0.2439, 0.2745, 0.7255], ["O", "8f", 0.0413, 0.2255, 0.3599], ["O", "8f", 0.1991, 0.4564, 0.1301], ["O", "8f", 0.2407, 0.0962, 0.9659]]}}, "notes_on_the_results": {"notes": ["A second start reached a lower form with another magnetic state, so the kind of order isn't decided.", "Started from a learned potential's guess instead, DFT relaxes the crystal into another form, with space group C2/c and 19.17 Å³ per atom, which is 15 meV per atom lower, and which the energy above the hull doesn't count. That form is antiferromagnetic, with moments of up to 0.29 μB within atomic spheres.", "Neighbours in that form: Rb has 8 O (6 at 2.86 to 2.94 and 2 at 3.31 Å) [2 more O at 3.64 Å]. K1 has 8 O (4 at 2.69, 2 at 2.73 and 2 at 2.85 Å). K2 has 7 O at 2.54 to 3.07 Å. O1 has 1 O at 1.46 Å, 4 K at 2.54 to 2.69 Å and 1 Rb at 2.87 Å. O2 has 1 O at 1.35 Å, 4 K at 2.69 to 3.07 Å and 1 Rb at 2.94 Å. O3 has 1 O at 1.35 Å, 3 K (1 at 2.75, 1 at 2.76 and 1 at 2.85 Å) and 2 Rb at 2.86 and 3.31 Å. The shortest Rb–K distance is 3.44 Å, K–K 3.64 Å and Rb–Rb 3.93 Å.", "The other values and the later notes are of the crystal, and not of that form.", "The relaxed crystal is itself among the listed phases, one from Alexandria.", "The magnetic order is undecided, since the lowest states are too close to rank with confidence.", "The crystal's O₂ or O₃ groups have unpaired electrons, which r²SCAN spreads into a band. The superoxides of K, Rb and Cs are really insulators (Kováčik et al., 2012, arXiv:1206.1423), and this crystal may well be one too."]}, "run_times": {"relaxation_and_ground_state": ["The learned potential PET-MAD, first guess at the structure, which DFT may not use (20 atoms): 17 s on 4 vCPUs (AMD EPYC).", "r²SCAN single point, 30 runs: from 7 s (20 atoms, 4×4×4 k-mesh, light settings) to 5.8 min (20 atoms, 256 k-points, spin-polarised) on 4 vCPUs, summing to 33 min.", "r²SCAN single point, 12 runs (spin-polarised): from 7 s (20 atoms, 4×4×4 k-mesh, light settings) to 76 s (40 atoms, 216 k-points) on 16 vCPUs, summing to 6.6 min.", "r²SCAN single point, 2 runs (40 atoms, 32 k-points, spin-polarised, light settings): 3 to 4 s each on one H100 GPU.", "r²SCAN relaxation, 3 runs (20 atoms, spin-polarised): from 19 s (32 k-points, 4 steps) to 88 s (5×5×5 k-mesh, 5 steps) on 4 vCPUs (Intel Xeon), summing to 2.4 min.", "r²SCAN relaxation, 6 runs (spin-polarised): from 4 s (20 atoms, 5×5×5 k-mesh, 5 steps) to 11 s (40 atoms, 60 k-points, 19 steps) on one H100 GPU, summing to 39 s.", "r²SCAN relaxation, 5 runs (spin-polarised): from 14 s (20 atoms, 96 k-points, 2 steps) to 1.7 min (20 atoms, 5×5×5 k-mesh, 14 steps) on 16 vCPUs (AMD EPYC), summing to 3.9 min.", "r²SCAN single point (20 atoms, 4×4×4 k-mesh, spin-polarised, light settings): 38 s on 4 vCPUs (Intel Xeon 6975P-C).", "r²SCAN single point with band energies, 2 runs (20 atoms, 256 k-points, spin-polarised): 40 s (bands at 3 k-points) and 81 s (bands at 85 k-points) on 4 vCPUs.", "Together these used 5.4 vCPU-hours and 46 s of an H100."]}}